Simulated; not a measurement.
{"formula": "Ac6TeO12", "space_group": "R-3", "property": "refractive index and optical absorption", "method": {"name": "r²SCAN by independent particles, moved to HSE06's gap, without excitons, local fields, phonons or spin–orbit coupling", "program": "dft", "known_error": "In our tests on 54 crystals with direct gaps over 1.2 eV, it missed the refractive index measured below the gap by 3% on average, while Abbe numbers were about a quarter too high, and absorption near the edge was often only half the measured."}, "notes": ["If p, d or f levels of Te form a band edge, spin–orbit coupling mixes them, which can brighten a weak or forbidden transition, though not one that parity forbids, and can shrink the spread between polarisations.", "Coordinates of k are in the reciprocal axes of the conventional cell.", "The remaining notes are on the crystal's structure and ground state.", "The gap in r²SCAN is typically 20 to 30% too narrow, by our tests."], "caution": "Some of these results are doubtful; see the notes after them.", "structure": {"cell": {"a": 10.698, "c": 10.233}, "sites": [["Ac", "18f", 0.0478, 0.2533, 0.6513], ["Te", "3a", 0, 0, 0], ["O", "18f", 0.0392, 0.2289, 0.4064], ["O", "18f", 0.0403, 0.1707, 0.8952]], "relaxed_in": "r²SCAN", "starting_structure": "a calculated one from the Alexandria database"}, "values": {"refractive_index_at_long_wavelengths": 1.93, "electronic_permittivity": 3.73, "refractive_index_at_589_nm": 1.96, "refractive_index_at_589_nm_by_polarisation": {"across c": 1.96, "along c": 1.97}, "birefringence_at_long_wavelengths": 0.001, "birefringence_at_589_nm": 0.001, "abbe_number": 40, "onset_of_direct_absorption_at_1_per_μm_eV": 4.41, "onset_above_band_gap_eV": 0.3, "onset_of_direct_absorption_at_10_per_μm_eV": 5.3, "direct_absorption_at_589_nm_per_μm": 0, "efficiency_of_an_ideal_solar_cell_0.5_μm_thick_by_direct_absorption_percent": 0.0}, "ground_state": {"method": "r²SCAN", "program": "dft", "energy_above_hull_meV_per_atom": 0, "magnetic_order": "none"}, "notes_on_the_results": {"notes": ["Every transition is moved up by 0.95 eV, which makes the least direct gap 4.24 eV, as in HSE06. The band gap in HSE06 is 4.11 eV, and without phonons nothing is absorbed between the two.", "The transition across r²SCAN's least direct gap, at a point near k = (0.08, 0.03, 0), is weak: its Kane energy 2|p|²/m is 0.21 eV, as a mean over polarisations (0.01 across c and 0.60 along c). The first transition at that point whose mean Kane energy is 1 eV or more lies 0.92 eV higher.", "Some polarisation reaches 1 per μm at 4.25 eV, and at 4.90 eV all of them do, a spread of 0.65 eV. By axis, it is first reached at 4.90 eV across c and 4.25 eV along c.", "Up to 11 eV, the mean ε₂, smoothed by 0.1 eV, has a peak of 6.2 at 9.5 eV.", "Spin–orbit coupling, which is left out, narrows the least direct gap by 0.09 eV, and may move the onsets by as much.", "The onsets share the error of HSE06's gap. In our tests on crystals other than halides to which it gave 4 to 6 eV, HSE06 missed 14 measured band gaps by 0.4 eV on average, nearly always too narrow, and 28 edges of absorption by as much, either way."]}, "run_times": {"this_property": ["HSE06 single point with band energies (19 atoms, 3×3×3 k-mesh, bands at 5 k-points): 33 s on 32 vCPUs (Intel Xeon).", "r²SCAN single point with independent-particle optics, 2 runs (19 atoms, 54 k-points): 48 s (1 k-point for the optics, 105 empty bands) and 23 min (140 empty bands, k·p interpolation between the k-points) on 4 vCPUs (Intel Xeon).", "Together these used 1.9 vCPU-hours."]}}